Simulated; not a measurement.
{"formula": "Y4MnS7", "space_group": "Cm", "property": "dielectric response", "method": {"name": "r²SCAN finite displacements for the vibrations and the Born charges, by forces and Berry phases, and HSE06 perturbation theory for the electronic permittivity, at 0 K, in its magnetic order and averaged over that order's domains", "program": "dft", "known_error": "In our tests of this method on magnetic insulators in which HSE06 gave a value, most of them with a U, the electronic permittivity was typically 5% from the measured one (12 crystals, whose mean errors reached 10%), and the static one typically 7% (15, many measured at room temperature, whose mean errors reached 21%)."}, "notes": ["Perturbation theory here doesn't take r²SCAN with spin, so the electronic permittivity is HSE06's, on the same structure.", "The indices and the reflectance, at normal incidence, hold well below the gap and above the vibrations, and the polarisability is by Clausius and Mossotti's relation. A single permittivity is a mean over directions, and the single index and the reflectance follow from the mean electronic permittivity. The principal indices are listed lowest first, and the birefringence is their spread.", "Tensors have x along a and y in the plane of a and b, and a Born tensor is that of the atom at its site's listed position, with a row for each direction of the field. An element's sites are numbered in the structure's order.", "The listed frequencies are harmonic, at Γ and transverse, with each degenerate set given once. Stability away from Γ wasn't calculated.", "The static permittivity is for a cell that keeps its shape, so it leaves out any part from a piezoelectric strain.", "The remaining notes are on the crystal's structure and ground state.", "r²SCAN can choose the wrong magnetic order, or give one to a crystal that really has none."], "caution": "Some of these results are doubtful; see the notes after them.", "values": {"static_permittivity": 29.6, "electronic_permittivity": 6.26, "ionic_permittivity": 23.4, "refractive_index": 2.5, "principal_refractive_indices": [2.464, 2.503, 2.541], "birefringence": 0.077, "reflectance_below_the_gap": 0.184, "electronic_polarisability_Å3_per_formula_unit": 40.2, "static_permittivity_tensor": [[25.5, 0, 13.2], [0, 19.6, 0], [13.2, 0, 43.8]], "electronic_permittivity_tensor": [[6.23, 0, -0.07], [0, 6.46, 0], [-0.07, 0, 6.11]], "born_charges_e": [{"site": "Y1", "mean": 3.97, "tensor": [[4.29, 0, -0.75], [0, 4.04, 0], [-0.37, 0, 3.58]]}, {"site": "Y2", "mean": 3.93, "tensor": [[3.99, 0, 0.28], [0, 4.14, 0], [0.03, 0, 3.66]]}, {"site": "Y3", "mean": 3.92, "tensor": [[3.65, 0, -0.05], [0, 4.4, 0], [-0.04, 0, 3.71]]}, {"site": "Y4", "mean": 3.84, "tensor": [[3.58, 0, -0.07], [0, 4.41, 0], [-0.12, 0, 3.53]]}, {"site": "Mn", "mean": 2.66, "tensor": [[2.87, 0, 0.15], [0, 2.73, 0], [0.14, 0, 2.38]]}, {"site": "S1", "mean": -2.51, "tensor": [[-2.65, 0, 0.19], [0, -2.31, 0], [0.19, 0, -2.58]]}, {"site": "S2", "mean": -2.61, "tensor": [[-2.49, 0, 0.35], [0, -2.79, 0], [0.37, 0, -2.54]]}, {"site": "S3", "mean": -2.57, "tensor": [[-2.61, 0, -0.33], [0, -2.98, 0], [-0.57, 0, -2.12]]}, {"site": "S4", "mean": -2.71, "tensor": [[-2.76, 0, 0.31], [0, -3.28, 0], [0.46, 0, -2.09]]}, {"site": "S5", "mean": -2.63, "tensor": [[-2.62, 0, -0.46], [0, -3.12, 0], [-0.68, 0, -2.14]]}, {"site": "S6", "mean": -2.66, "tensor": [[-2.55, 0, 0.53], [0, -2.94, 0], [0.7, 0, -2.48]]}, {"site": "S7", "mean": -2.64, "tensor": [[-2.69, 0, -0.16], [0, -2.3, 0], [-0.12, 0, -2.91]]}], "infrared_active_frequencies_cm-1": [30, 60, 82, 92, 93, 99, 105, 120, 132, 134, 151, 157, 161, 168, 187, 197, 202, 205, 209, 214, 221, 226, 242, 250, 251, 256, 271, 274, 291, 307, 316, 322, 332], "permittivity_that_each_adds": [11.9, 0.03, 0.0, 0.0, 0.28, 0.01, 1.04, 0.12, 0.29, 0.03, 0.27, 1.29, 1.03, 0.71, 0.13, 0.3, 0.54, 0.34, 2.03, 0.0, 0.54, 0.52, 0.97, 0.15, 0.0, 0.32, 0.02, 0.16, 0.2, 0.02, 0.02, 0.07, 0.0], "other_optical_frequencies_cm-1": [], "highest_polar_longitudinal_frequency_cm-1": 355}, "structure": {"cell": {"a": 12.553, "b": 3.806, "c": 11.473, "beta": 105.22}, "sites": [["Y", "2a", 0, 0, 0], ["Y", "2a", 0.1179, 0, 0.4387], ["Y", "2a", 0.3073, 0, 0.2023], ["Y", "2a", 0.6929, 0, 0.7967], ["Mn", "2a", 0.8893, 0, 0.5846], ["S", "2a", 0.0368, 0, 0.7822], ["S", "2a", 0.2724, 0, 0.6525], ["S", "2a", 0.3393, 0, 0.9534], ["S", "2a", 0.5041, 0, 0.5167], ["S", "2a", 0.6602, 0, 0.0578], ["S", "2a", 0.7483, 0, 0.3667], ["S", "2a", 0.9642, 0, 0.2216]], "relaxed_in": "r²SCAN", "starting_structure": "a calculated one from the Materials Project"}, "ground_state": {"method": "r²SCAN", "program": "dft", "energy_above_hull_meV_per_atom": 34, "magnetic_order": "antiferromagnetic"}, "notes_on_the_results": {"notes": ["Those differ slightly, which adds to the error of any difference between the runs, and can by itself fail a check.", "Of the 23.4 that the ions add to the mean permittivity, 11.9 comes from the vibration at 30 cm⁻¹ (kinetic energy 54% S and 43% Y) and 2.03 from that at 209 cm⁻¹ (75% S and 25% Y). The polar vibrations' mean frequency, weighted by what each adds and taken over inverse squares, is 42 cm⁻¹.", "The lowest optical vibration's kinetic energy is 54% S and 43% Y, and the highest one's 93% S.", "Where the gap without exact exchange is narrow or closed, as it is here, HSE06's electronic permittivity can be far off.", "For comparison, the crystal was relaxed again and calculated wholly in PBEsol, with a U of 3.9 eV on Mn. Its volume there is 3.2% smaller. Its gap on the k-mesh is then 0.87 eV. That gives a mean electronic permittivity of 7.69 and a static one of 23.0, with the lowest vibration at 43 cm⁻¹. That relaxation, and any run in PBEsol with phonons or Berry phases, count in this record's times, but not in its values.", "The remaining notes are on the crystal's structure and ground state.", "Without a U, the gap in r²SCAN of a compound with moments on an open d shell can be several times too narrow."]}, "run_times": {"this_property": ["r²SCAN finite-difference Γ-point phonons with their ground state (24 atoms, 60 k-points, spin-polarised): 33 min on 16 vCPUs (AMD EPYC 9R45).", "r²SCAN single point with Berry-phase polarisation, 73 runs (24 atoms, 120 k-points, spin-polarised): 2.0 to 24 min each on 4 vCPUs, summing to 6.2 h.", "HSE06 single point (24 atoms, 18 k-points, spin-polarised): 87 s on 16 vCPUs (AMD EPYC).", "HSE06 DFPT permittivity and Born charges with their ground state (24 atoms, 18 k-points, further k-points of its own for the field's response, spin-polarised): 32 min on 32 vCPUs (AMD EPYC).", "r²SCAN finite-difference Γ-point phonons with their ground state (24 atoms, 192 k-points, spin-polarised): 4.4 h on 16 vCPUs (AMD EPYC).", "PBEsol+U single point, 2 runs (24 atoms, spin-polarised): 22 s (18 k-points) and 4.8 min (96 k-points) on 4 vCPUs.", "PBEsol+U single point (24 atoms, 90 k-points, spin-polarised): 4 s on one H100 GPU.", "PBEsol+U relaxation (24 atoms, 48 k-points, spin-polarised, 7 steps): 7.7 min on 4 vCPUs (Intel Xeon Platinum 8259CL).", "PBEsol+U single point with band energies (24 atoms, 90 k-points, bands at 132 k-points, spin-polarised): 2.2 min on 16 vCPUs (Intel Xeon Platinum 8375C).", "PBEsol+U single point with band energies (24 atoms, 90 k-points, bands at 14 k-points, spin-polarised): 4 s on one H100 GPU.", "PBEsol+U single point with band energies (24 atoms, 90 k-points, bands at 15 k-points, spin-polarised): 4.0 min on 4 vCPUs (Intel Xeon Platinum 8488C).", "PBEsol+U DFPT Γ-point phonons, permittivity and Born charges with their ground state (24 atoms, 60 k-points, further k-points of its own for the field's response, spin-polarised): 12 min on 16 vCPUs (Intel Xeon 6975P-C).", "PBEsol+U DFPT Γ-point phonons with their ground state (24 atoms, 192 k-points, spin-polarised): 35 min on 16 vCPUs (AMD EPYC).", "Together these used 135 vCPU-hours and 8 s of an H100."]}}